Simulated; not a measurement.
{"material": "amorphous Sn₄₇Ga₂₂In₂₂W₉ oxide", "nominal_atomic_percent": {"Ga": 7.67, "In": 7.67, "O": 65.16, "Sn": 16.38, "W": 3.14}, "how_its_cells_were_made": "The learned potential PET-MAD-S 1.6 cooled 6 melts of about 102 atoms (starting temperature 3200 to 3900 K) at 69 to 85 K/ps, with its pressure corrected to DFT's, to 45% of their starting temperature, and then to 300 K in a few ps. VASP, in r²SCAN+rVV10 without spin, then relaxed each glass's atoms and volume at 0 K. Springs kept the hot anions from pairing. So fast a quench leaves more disorder than a real glass has, and the composition may really crystallise or unmix.", "cell": "Number 2 of 6. One cell's values scatter about the glass's.", "atoms_in_the_cell": {"Ga": 8, "In": 8, "O": 65, "Sn": 16, "W": 3}, "structure": {"method": "A learned potential's quench, last relaxed in r²SCAN+rVV10 by our DFT code.", "cubic_cell_side_angstrom": 10.848, "positions_angstrom": {"Ga": [[10.04, 1.75, 8.69], [8.57, 10.7, 10.37], [5.58, 9.27, 10.84], [5.16, 6.27, 6.93], [10.27, 4.71, 8.32], [7.65, 6.03, 8.68], [2.35, 1.48, 6.74], [6.48, 1.13, 5.25]], "In": [[4.32, 6.7, 9.78], [6.84, 9.14, 7.7], [0.7, 10.12, 1.5], [9.03, 8.86, 3.11], [6.25, 0.53, 2.1], [3.71, 5.59, 4.08], [9.23, 6.77, 5.9], [7.53, 3.2, 10.55]], "O": [[9.49, 10.64, 1.21], [6.1, 5.53, 3.1], [1.99, 8.91, 2.87], [1.62, 8.6, 8.44], [3.58, 6.63, 7.79], [4.29, 0.32, 9.93], [5.11, 0.87, 3.93], [5.67, 7.92, 6.37], [2.06, 5.62, 5.44], [5.72, 2.65, 9.42], [6.95, 10.35, 0.28], [2.61, 2.72, 0.14], [3.14, 8.19, 10.81], [5.36, 1.89, 6.59], [1.34, 5.2, 8.11], [10.58, 10.18, 6.14], [7.96, 7.72, 4.57], [4.52, 10.03, 1.44], [8.86, 1.84, 7.25], [5.47, 7.48, 0.86], [2.25, 0.93, 2.39], [5.85, 5.81, 8.58], [2.36, 8.34, 5.7], [10.21, 4.9, 6.41], [7.03, 9.63, 3.0], [2.79, 6.4, 2.35], [10.48, 2.5, 4.32], [8.45, 4.41, 8.84], [0.02, 5.83, 1.23], [7.87, 6.9, 10.38], [6.25, 0.21, 8.38], [10.09, 8.66, 10.17], [3.25, 5.06, 10.45], [4.85, 1.97, 1.33], [1.88, 10.56, 10.75], [5.17, 5.18, 5.44], [8.75, 1.64, 10.02], [10.69, 7.79, 4.29], [5.1, 8.72, 9.14], [2.25, 0.43, 5.09], [3.19, 2.57, 8.15], [7.66, 2.02, 1.82], [10.69, 7.57, 7.13], [8.54, 7.24, 1.81], [10.75, 8.17, 1.58], [4.64, 7.82, 3.71], [10.27, 6.13, 9.64], [8.35, 0.89, 4.43], [3.42, 0.15, 7.63], [6.7, 2.96, 4.64], [0.66, 2.28, 6.74], [8.59, 4.76, 3.71], [10.59, 10.47, 3.45], [0.15, 3.25, 9.3], [2.71, 2.94, 5.33], [8.43, 4.7, 0.94], [0.49, 4.94, 3.54], [8.14, 7.44, 7.64], [8.62, 9.93, 8.64], [3.62, 3.74, 2.95], [5.87, 4.63, 0.44], [10.48, 2.55, 1.61], [7.56, 5.29, 6.13], [0.28, 0.29, 8.72], [6.66, 10.23, 5.84]], "Sn": [[0.89, 6.86, 2.83], [1.18, 9.56, 4.77], [9.9, 1.22, 5.76], [4.13, 3.84, 1.01], [1.79, 6.96, 7.03], [0.83, 3.93, 5.35], [3.72, 8.22, 1.97], [6.2, 8.7, 4.61], [3.31, 1.77, 3.85], [9.36, 1.31, 2.66], [3.03, 9.69, 9.22], [2.12, 3.78, 9.3], [9.94, 4.31, 2.22], [10.52, 9.35, 8.14], [6.94, 6.1, 1.33], [3.28, 0.89, 0.7]], "W": [[9.72, 7.12, 0.15], [5.01, 1.43, 8.32], [6.99, 4.68, 4.57]]}}, "density": {"method": "The volume that VASP's r²SCAN+rVV10 gave after the learned potential's quench.", "known_error": "It was 4% from the measured density (root mean square) in 45 oxide glasses and dense films.", "g_per_cm3": 6.46}, "thermal_conductivity": {"method": "Calculated by the harmonic theory of Allen and Feldman, in r²SCAN+rVV10 without spin, by our plane-wave PAW DFT code. That relaxed the cell's atoms again at its volume, to 0.003 eV/Å, and found its force constants by perturbation theory, at 500 eV and Γ. They were interpolated to 4×4×4 wavevectors, with the long-ranged forces of the Born charges. A mode's diffusivity sums its couplings to the others by the heat flux, and we gave that sum's delta function a Gaussian's standard deviation of 1 meV, which is four spacings of the lower half of the modes. The modes have Bose–Einstein statistics, and the structure is frozen at every temperature. Anharmonicity, the long free paths of sound waves, any electrons' heat and a film's interfaces are left out.", "known_error": "It usually reads low, and it failed its check on films. For about 55 bulk oxide glasses at room temperature, it gave a median 0.8 of the measured value, and 0.65 to 1.1 for eight in ten. About a quarter of those were measured as diffusivities, which we multiplied by our own heat capacities. For 19 oxide and nitride films the median was 0.8 too, but that range was 0.5 to 1.6, and it predicted the changes between one laboratory's films no better than assuming none. In–Zn and In–Ga–Zn oxides read 0.45 to 0.75, and no oxide of Hf or Zr could be checked. Other temperatures are nearly unchecked, and the cold values can be much lower still, as Si₃N₄'s was at 100 K.", "at_300_k_w_per_m_k": 0.77, "along_x_y_and_z_at_300_k_w_per_m_k": [0.717, 0.769, 0.824], "by_temperature_w_per_m_k": {"100 K": 0.431, "150 K": 0.567, "200 K": 0.659, "250 K": 0.724, "300 K": 0.77, "400 K": 0.827, "500 K": 0.859, "600 K": 0.877}}, "dielectric_response": {"method": "Perturbation theory in r²SCAN+rVV10 by our DFT code, on a shifted 2×2×2 mesh, with the ions' part from the harmonic modes at Γ. One soft mode can dominate that part in a cell.", "known_error": "These weren't themselves checked against measurements. In 356 oxide cells both constants were a median 2% above those of a method in VASP, whose static constant erred by about 25% against measured oxides. That one was 1.6 to 1.8 times too high for five of nine films with much La or Zr, and only 0.4 to 0.6 of the four highest measured constants, those of Nb₂O₅, SrTa₂O₆, LaLuO₃ and a bismuth borate.", "electronic_dielectric_constant": 4.19, "static_dielectric_constant": 13.6, "mean_born_charges_e": {"Ga": 3.14, "In": 3.47, "O": -2.06, "Sn": 4.04, "W": 5.44}}, "run_times": ["r²SCAN+rVV10 relaxation, perturbation theory with a field and Allen–Feldman sums in our DFT code (100 atoms): 698 s on 16 vCPUs (AMD EPYC)."]}